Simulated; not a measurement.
{"formula": "AuZn6Ga12", "space_group": "R-3", "property": "optical response and colour of a metal", "method": {"name": "r²SCAN", "program": "dft", "known_error": "In our tests on 21 metals, its reflectance near 633 nm missed the measured one by 4 percentage points in the median, but by 19 to 28 in copper, TiN and AuAl₂, and in an earlier test by 38 in VN."}, "notes": ["The spectrum is that of independent particles, without local fields or spin–orbit coupling. The free electrons' damping isn't calculated, but taken as 0.1 eV. The transitions between bands are smeared by 0.1 eV, and their lifetimes, which would smooth peaks and dips, are left out.", "A reflectance is a flat surface's at normal incidence, and the colour is that of its mirror reflection in daylight. They and ε are means over polarisations. The film is free-standing and has that mean ε, and the sunlight is AM1.5G. The sphere is far smaller than the wavelength, and a value for a range is a mean over photon energy.", "The lowest plasmon is taken as the first energy at which ε₁ rises through zero with an ε₂ under 2, or under 5 if that zero is sharp. The strongest peak of energy loss can lie far higher. Over 8 eV ε₁ often grazes zero, so the plasmon can be many eV wide, and another zero could have counted. Its energy hasn't been tested against measurement."], "structure": {"cell": {"a": 10.695, "c": 10.161}, "sites": [["Au", "3a", 0, 0, 0], ["Zn", "18f", 0.0329, 0.1582, 0.6881], ["Ga", "18f", 0.057, 0.2663, 0.4333], ["Ga", "18f", 0.0615, 0.2598, 0.9279]], "relaxed_in": "r²SCAN", "starting_structure": "a calculated one from the Alexandria database"}, "values": {"unscreened_plasma_energy_of_free_electrons_eV": 5.28, "least_unscreened_plasma_energy_over_polarisations_eV": 5.12, "polarisation_of_plasmon_and_onset": "none, as they are those of the mean ε", "lowest_plasmon_eV": 13.54, "interband_onset_eV": null, "reflectance_percent": {"450 nm": 79, "550 nm": 80, "633 nm": 80, "650 nm": 80}, "permittivity_at_633_nm": {"ε1": -33, "ε2": 34}, "interband_ε2": {"0.5 eV": 189, "0.75 eV": 128, "1 eV": 95, "1.25 eV": 72, "1.5 eV": 54, "2 eV": 32, "3 eV": 12, "5 eV": 3.1}, "plasmonic_quality_−ε1/ε2_at_633_nm": 0.98, "colour_CIELAB": {"L*": 92, "a*": 0, "b*": 0, "C*": 0}, "sunlight_absorbed_by_an_opaque_piece_percent": 19, "daylight_through_a_10_nm_film_percent": 11, "width_of_hyperbolic_range_eV": 0.0, "absorption_of_a_small_sphere_in_water_um2_per_um3": {"400 to 700 nm": 6.4, "700 to 1350 nm": 1.7}, "mean_interband_ε2_from_800_to_2500_nm": 101}, "ground_state": {"method": "r²SCAN", "program": "dft", "energy_above_hull_meV_per_atom": 70, "magnetic_order": "none"}, "notes_on_the_results": {"notes": ["The free electrons' plasma energy is 5.28 eV (5.1 across c and 5.6 along c). With the transitions between bands, the lowest plasmon lies at 13.54 eV, where the mean ε₁ rises through zero and ε₂, with the free electrons' part, is 0.41.", "The mean ε₂ of the transitions between bands is already over 1 at 0.3 eV, the lowest energy that is looked at, so no onset is given. A clear window, in which it stays under 1 just above the plasmon, is looked for only where the plasmon lies under 5 eV.", "At 633 nm, depending on the polarisation, it reflects 79% across c and 82% along c, a contrast of 3 points.", "The absorption of a small sphere of it in water has no strong, clear peak between 0.5 and 5 eV, but rises to 72 μm² per μm³ by 5 eV. The sphere's plasmon needs ε₁ near −3.5 and a small ε₂."]}, "run_times": {"this_property": ["r²SCAN single point with independent-particle optics (19 atoms, 176 k-points, 225 bands, k·p interpolation between the k-points): 2.9 min on 16 vCPUs (Intel Xeon)."]}}